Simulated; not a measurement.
{"formula": "Ba2CoInO5", "space_group": "P2_1", "property": "magnetic ground state among collinear orders", "method": {"name": "r²SCAN+U (U = 2.3 eV on Co)", "program": "dft", "known_error": "On oxides and halides with a U in our tests, it told rightly whether a magnet has a net moment or is an antiferromagnet in 158 of 184, missed measured ordered moments by 0.3 μB on average, and gave an order to 10 of 11 that really have none. Its competing phases and elements may have used any of our builds. Put on one zero, their energies agreed within 0.13 meV per atom in nine of ten, but about one magnetic run in fifty ended in another state."}, "notes": ["The moments are spins alone, and a site's is that within a sphere whose radius is about 0.4 of its atom's shortest bond.", "A label such as O1 counts that element's sites, in the structure's order.", "In our tests on oxides, the gap in r²SCAN with a U missed measured ones by 0.5 eV on average, and was about as often too wide as too narrow.", "With a U, an order of the d orbitals can distort a crystal far more than it really does."], "caution": "Some of these results are doubtful; see the notes after them.", "structure": {"cell": {"a": 3.455, "b": 10.867, "c": 7.762, "beta": 102.8}, "sites": [["Ba", "2a", 0.1114, 0, 0.2306], ["Ba", "2a", 0.1374, 0.3656, 0.2706], ["Co", "2a", 0.4319, 0.2361, 0.896], ["In", "2a", 0.2123, 0.6589, 0.4162], ["O", "2a", 0.0563, 0.6568, 0.111], ["O", "2a", 0.2873, 0.0305, 0.583], ["O", "2a", 0.3266, 0.2898, 0.6458], ["O", "2a", 0.3484, 0.6785, 0.6932], ["O", "2a", 0.4927, 0.8819, 0.0026]], "relaxed_in": "r²SCAN+U (U = 2.3 eV on Co)", "starting_structure": "a calculated one from the Alexandria database"}, "values": {"magnetic_order": "antiferromagnetic", "kind_of_order_is_decided_in_this_method": true, "net_moment_μB_per_formula_unit": 0.0, "site_moments_μB": {"Co": [2.7, -2.7], "O1": [0.06, -0.06], "O3": [0.16, -0.16], "O5": [0.34, -0.34]}, "list_of_orders": [{"order": "the ground state's order (spins opposed in all of the Co–Co pairs at 3.46 Å and none at 5.66 Å)", "energy_meV_per_magnetic_atom": -73}, {"order": "spins opposed in all of the Co–Co pairs at 3.46 Å and half at 5.66 Å", "energy_meV_per_magnetic_atom": -72}, {"order": "spins opposed in all of the Co–Co pairs at 3.46 Å and all at 5.66 Å", "energy_meV_per_magnetic_atom": -71}, {"order": "spins opposed in half of the Co–Co pairs at 3.46 Å and none at 5.66 Å", "energy_meV_per_magnetic_atom": -38}, {"order": "parallel spins", "energy_meV_per_magnetic_atom": 0}]}, "ground_state": {"method": "r²SCAN+U", "program": "dft", "energy_above_hull_meV_per_atom": 95}, "notes_on_the_results": {"notes": ["By their coarse meshes of k-points, the list's energies can be several meV off.", "The crystal's relaxation began in space group Cmc2_1 with 18 atoms in the primitive cell, and didn't keep that symmetry.", "The crystal lies 95 meV per atom above another structure of this formula, one from our own calculations in space group Imma.", "Spins are opposed in all of the Co–Co pairs at 3.45 Å. The spins form alternating (100) layers, 3.4 Å apart.", "This is the lowest state found from 12 collinear starts. The list's distances and energies, per Co, are from rougher runs with fewer k-points, on the structure to which parallel spins first relaxed. With the two compared states relaxed and with the full k-points, this state lies 73 meV per Co below parallel spins. The list leaves out further states, from −38 up.", "Parallel spins gain 6.6 meV per Co by a distortion that changes the crystal's symmetry, to which an opposed order led, and the comparison allows for that.", "The electrons with a U may settle in several states, and this is the lowest that a search found in this cell. The orbitals with a U have less symmetry than the starting structure, and the atoms were free to follow."]}}